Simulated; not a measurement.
{"formula": "Sc3AuC", "space_group": "P-6", "property": "plasma frequency and Fermi velocity", "method": {"name": "r²SCAN", "program": "The DFT code and BoltzTraP2 26.3.1", "known_error": "In our tests on 28 metals, its plasma frequencies missed the measured ones by 13% in the median and were mostly too high, most of all in the magnets Fe and FeSn, at 1.7 and 2.6 times the measured."}, "notes": ["BoltzTraP2 interpolated the bands from 374 irreducible k-points. The sums over the Fermi surface are at 300 K, without spin–orbit coupling. The plasma frequency is Drude's, unscreened. All electrons are taken to have one mean free path λ, which isn't calculated. Correlations that make electrons heavier are left out."], "caution": "The crystal's structure or ground state is in some doubt; see the notes after the results.", "structure": {"cell": {"a": 6.526, "c": 4.72}, "sites": [["Sc", "3j", 0.0268, 0.4272, 0], ["Sc", "3k", 0.3438, 0.2408, 0.5], ["Au", "1a", 0, 0, 0], ["Au", "1d", "1/3", "2/3", 0.5], ["C", "2i", "2/3", "1/3", 0.1684]], "relaxed_in": "r²SCAN", "starting_structure": "a calculated one from the Alexandria database"}, "values": {"plasma_frequency_eV": 2.4, "rms_fermi_velocity_1e5_m_per_s": 2.05, "resistivity_times_mean_free_path_1e-16_ohm_m2": 18.7, "lowest_plasma_frequency_eV": 2.35, "highest_plasma_frequency_eV": 2.51, "resistivity_times_mean_free_path_along_best_axis_1e-16_ohm_m2": 17.8, "resistivity_times_mean_free_path_along_worst_axis_1e-16_ohm_m2": 19.2}, "ground_state": {"method": "r²SCAN", "program": "dft", "energy_above_hull_meV_per_atom": 79, "magnetic_order": "none"}, "notes_on_the_results": {"notes": ["The plasma frequency is 2.35 eV in the ab plane and 2.51 along c, with a root mean square of 2.40. On their own k-mesh, these sums have 0.91 states per eV and atom at the Fermi level.", "The resistivity times λ is 19.2 × 10⁻¹⁶ Ω m² in the ab plane and 17.8 along c, with a harmonic mean of 18.7.", "The remaining notes are on the crystal's structure and ground state.", "The crystal lies 79 meV per atom above another structure of this formula, one from OQMD in space group Pnma."]}, "run_times": {"this_property": ["r²SCAN single point with band energies (10 atoms, 324 k-points, bands at 54 k-points): 54 s on 4 vCPUs (Intel Xeon).", "r²SCAN single point with band energies, 4 runs (10 atoms, 324 k-points): from 20 s (bands at 144 k-points) to 54 s (bands at 320 k-points) on 16 vCPUs (Intel Xeon), summing to 2.2 min.", "BoltzTraP2, band interpolation and Boltzmann transport, 3 runs (10 atoms, 4 bands): from 2 s (144 irreducible k-points) to 3 s (374 irreducible k-points) on 4 vCPUs (AMD EPYC), summing to 8 s.", "Together these used 39 vCPU-minutes."]}}